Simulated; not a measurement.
{"formula": "La2AuP2O", "space_group": "C2/m", "property": "pair of antisites", "of": {"defect": "Au and La on each other's sites", "ends_as": "another defect, in which an exchanged atom lies far from the site that it was given", "charge": 0}, "method": {"name": "r²SCAN supercell, relaxed in a fixed cell", "program": "dft", "known_error": "It wasn't checked against measurement; in our tests larger cells changed it by up to 0.52 eV, and may change it by more where the two atoms aren't neighbours or leave their sites."}, "notes": ["Two nearby atoms of unlike elements, from among Au and La, were exchanged in a supercell of 60 atoms that repeats every 10.1 Å, and all atoms were relaxed in the fixed cell.", "An element's sites are numbered in the order in which the structure lists them.", "The values leave out spin–orbit coupling."], "caution": "Some of these results are doubtful; see the notes after them.", "values": {"energy_to_exchange_two_nearby_atoms_eV": 3.46}, "structure": {"cell": {"a": 15.456, "b": 4.281, "c": 10.099, "beta": 130.46}, "sites": [["La", "4i", 0.1323, 0, 0.4522], ["La", "4i", 0.174, 0, 0.1147], ["Au", "4i", 0.413, 0, 0.2023], ["P", "4i", 0.1456, 0, 0.7674], ["P", "4i", 0.4537, 0, 0.8585], ["O", "4i", 0.2767, 0, 0.4243]], "relaxed_in": "r²SCAN", "starting_structure": "a calculated one from the Materials Project"}, "ground_state": {"method": "r²SCAN", "program": "dft", "energy_above_hull_meV_per_atom": 0, "magnetic_order": "none"}, "notes_on_the_results": {"notes": ["The cheapest pair that stays exchanged is Au–La1 (3.37 Å), whose exchange takes 3.46 eV.", "The exchanged La ends 1.7 Å and the exchanged Au ends 2.1 Å from the site that it was given, so the energy is that of what the swap turns into, and not of a plain pair of antisites. The distances that shorten by 0.4 Å or more, to under 3.6 Å, are 1 La–O from 3.71 to 2.30 Å, 1 Au–La from 3.37 to 2.96 Å, 1 Au–La from 4.77 to 3.18 Å, 1 Au–P from 3.05 to 2.37 Å, 1 Au–La from 4.73 to 3.41 Å, 1 Au–Au from 3.37 to 2.72 Å and 3 more, which may include new bonds. In all, 1 Au and 1 La move by 1.7 to 2.1 Å.", "A learned potential (PET-OMat) gave DFT its first guesses, and found no other low minimum by pushing the atoms around this pair, leaving aside any in which it goes back. Also relaxed: Au–La2 (5.58 Å), 0.90 eV higher; Au–La2 (5.34 Å), 1.39 eV higher. Part of that comparison is only on the relaxation's coarser k-points. Au–La2 (3.19 Å) and Au–La2 (3.32 Å) don't count, since on relaxing one of the two atoms goes back to its own site. But the exchange of Au–La2 (3.19 Å) then leaves another defect, with an atom of Au 3.4 Å from the nearest Au site. That takes only about 2.9 eV, on the relaxation's k-points and with no further check, so the crystal may disorder more easily than its swap suggests. A further pair was relaxed only with that potential, which puts Au–La2 (5.12 Å) higher, though it can misrank them.", "The remaining notes are on the crystal's structure and ground state.", "The ground state's bands, in r²SCAN, touch or overlap only slightly, and that functional can close a real gap."]}, "run_times": {"this_property": ["The learned potential PET-OMat, relaxations of a supercell with an antisite pair, 2 runs (60 atoms, 3 defect positions): 43 to 57 s each on 16 vCPUs (AMD EPYC).", "r²SCAN relaxation in a fixed cell, 7 runs (60 atoms, 16 k-points): from 60 s (5 steps) to 4.3 min (18 steps) on 16 vCPUs (AMD EPYC), summing to 14 min.", "r²SCAN single point, 3 runs: from 50 s (12 atoms, 600 k-points) to 5.2 min (60 atoms, 120 k-points) on 16 vCPUs (AMD EPYC), summing to 9.3 min.", "r²SCAN single point (12 atoms, 80 k-points): 12 s on 4 vCPUs (AMD EPYC).", "Together these used 6.6 vCPU-hours.", "Its runs, timed or not, include those on the perfect crystal."]}}